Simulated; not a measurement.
{"film": "amorphous In–Ga–Zn oxide (In:Ga:Zn = 3:1:1)", "defect": "one added H", "method": "Plane-wave PAW DFT in VASP 6.6.1, with the potentials In_d, Ga_d_GW, Zn, O and H, at 450 eV, in a periodic amorphous cell of about 72 metal atoms, made self-consistent at the one k-point (¼, ¼, ¼). Each run begins with a rough one in PBEsol, which in a charged cell gives a BRMIX warning, as it starts from neutral atoms. Every run is a single point at a structure that r²SCAN relaxed in our DFT code, in a cell that a learned potential had quenched. A defect's structure is a minimum from a search about one site. It needn't be the lowest there, nor its charge the stable one. The cell has one defect for about 100 O, and a uniform background cancels any charge. Its O are matched to the perfect film's by the least movement, which also names any vacant site, and a distance from the defect is from the nearest of that site and its H. r²SCAN and LAK are meta-GGAs, and HSE06 is a screened hybrid. A quadrupole coupling, as NMR sees it, is C_Q = eQV_zz/h, where V_zz is the largest principal value in size of the electric field gradient at the nucleus, with the atoms at rest and no spin. η is that tensor's asymmetry, from 0 to 1, and near 1 the sign of C_Q means little. Q is 2.85783 for ²H, −25.58 for ¹⁷O, 772 for ¹¹⁵In, 107 for ⁷¹Ga and 122 for ⁶⁷Zn, in mb (Pyykkö, Mol. Phys. 116, 1328, 2018), the last good to 8%. The cores are frozen, so their polarisation is left out. The atoms described are any H, any hydroxyl's O, the nearest metal to any H on metal and, where electrons are trapped, the nearby metal or pair of metals whose spheres gain most s electrons in r²SCAN. Beside an H, those must also match the metals that hold the electrons in our DFT code. If that leaves no O or no metal, the most changed one is added, which is that within 4 Å whose 1s level the defect moves most, up or down. In, Ga and Zn count as bonded to O within 2.65, 2.35 and 2.5 Å, and to H within 2.45, 2.2 and 2.25, and H to O within 1.3.", "film's_making": "The film is modelled by 8 cubic, periodic and stoichiometric cells of 168 atoms, with no surface and no hydrogen of their own. A learned potential cooled each from a melt, at 10 K/ps from 1,900 to 700 K, at no pressure. r²SCAN relaxed the cells to zero pressure, though a cube keeps a shear stress of about 1 GPa, and aged them: it put a vacancy (neutral, and +2) or a proton at each O, or a hydride beside each metal atom, relaxed, undid that and relaxed again, and kept any form that was over 0.04 eV lower with no O–O or metal–metal bond. A wider search can still find lower ones. A sputtered or ALD film isn't made so, and its structure may differ.", "known_errors": "Against PySCF's r²SCAN with all electrons in 11 small molecules, the gradients at In, Ga and Zn were on average 10 to 12% too small with the usual potentials, and 2 to 4% with semicore ones, which free the next s and p shells. With either they were about 4% too small at O, and 3% too large at H. In four cells of amorphous InGaZnO₄, semicore potentials raised In's by 10%, Ga's by 9% and Zn's by 4%. No value here is corrected for that. In five defects' cells with the usual potentials, a cutoff of 600 eV or four k-points moved an element's in r²SCAN by under 1% on average. No larger cell was tried, and no second code has repeated a film.", "lab_check": "Against seven measured couplings of Zn, Ga and O in crystalline oxides and hydroxides, r²SCAN's median miss was 20%, which misses our bar of 15%, LAK's 20% and HSE06's 18%. r²SCAN's were 20 to 26% too small at three Ga, 43% at the one Zn, and up to 17% too large at three O. With semicore potentials, which we tried afterwards, its median miss was 18%. We found none at In or H, or in a film.", "series": "Quadrupole couplings: added H atoms in amorphous In–Ga–Zn oxide (In:Ga:Zn = 3:1:1)", "cell": {"name": "cell 8, site 123", "atoms_with_no_defect": "In42 Ga14 Zn14 O98", "side_Å": 12.97, "film's_density_g/cm³": 6.27}, "charge": "−1", "hydrogen_is": "a hydroxyl", "atoms_within_4_Å_of_the_defect_or_described_below,_by_their_numbers_in_this_cell,_xyz_in_Å": "H 168: 0.00 0.00 0.00; O 83: -0.96 -0.05 0.20; O 123: 1.74 0.02 -0.53; In 32: 2.10 -1.50 0.73; In 7: -1.40 -1.49 1.76; In 11: -0.38 1.98 -1.84; In 35: -1.80 1.76 1.21; O 78: -0.29 2.89 0.13; O 94: 0.73 -1.68 2.27; O 125: -0.10 -1.28 -2.63; Ga 52: -1.58 -0.16 -2.69; In 13: 1.74 -0.21 -2.75; O 164: 1.01 -3.10 -0.27; O 145: -1.62 0.40 2.85; O 128: 1.72 1.91 -2.18; O 107: 0.97 1.65 2.96; Ga 46: 0.17 -2.99 -1.90; In 25: 3.17 1.67 -0.68; Zn 63: 1.01 3.12 1.64; O 70: -3.56 1.30 0.14; O 124: -3.06 -1.14 -2.24; O 122: 2.87 2.47 1.26", "about_this_form": ["Its H is bonded as at charge +1, and metals nearby trap the two further electrons. Except in Ga-rich films with no In, such forms nearly always lie over their site's form at +1 in HSE06, even with the Fermi level at the conduction edge.", "The film doesn't go back once this defect is undone, so its changes include a lasting rearrangement."], "nuclei": [{"nucleus": "²H of atom 168", "is": "a hydroxyl's H", "neighbours_(and_how_many_O_each_metal_has)": "nearest O at 0.986 and 1.82 Å; its O has In at 2.17 Å (6 O), In at 2.23 Å (5 O)", "C_Q_MHz": {"r²SCAN": 0.229, "LAK": 0.227, "HSE06": 0.23}, "η": {"r²SCAN": 0.09, "LAK": 0.09, "HSE06": 0.09}}, {"nucleus": "¹⁷O of atom 83", "is": "a hydroxyl's O", "neighbours_(and_how_many_O_each_metal_has)": "In at 2.17 Å (6 O), In at 2.23 Å (5 O); H at 0.986 Å", "from_the_defect_Å": 0.99, "in_the_perfect_film": "In at 2.10 Å (5 O), In at 2.12 Å (5 O), In at 2.16 Å (6 O)", "moved_from_there_Å": 0.25, "in_the_perfect_film_in_r²SCAN": {"C_Q_MHz": 4.78, "η": 0.68}, "C_Q_MHz": {"r²SCAN": -5.29, "LAK": -5.53, "HSE06": -5.33}, "η": {"r²SCAN": 0.86, "LAK": 0.78, "HSE06": 0.88}}, {"nucleus": "¹¹⁵In of atom 11", "is": "a metal with a share of the trapped electrons", "neighbours": "O at 2.13, 2.13 and 2.18 Å; nearest metal Ga at 2.60 Å", "from_the_defect_Å": 2.73, "in_the_perfect_film": "O at 2.04, 2.10, 2.12, 2.19 and 2.29 Å; nearest metal Ga at 3.02 Å", "moved_from_there_Å": 0.9, "s_electrons_gained_in_r²SCAN": 0.16, "in_the_perfect_film_in_r²SCAN": {"C_Q_MHz": -195, "η": 0.77}, "C_Q_MHz": {"r²SCAN": -416, "LAK": -426, "HSE06": -440}, "η": {"r²SCAN": 0.25, "LAK": 0.24, "HSE06": 0.25}}], "other_atoms_within_4_Å": {"columns": "the atom (and its neighbours), its distance from the defect in Å, C_Q in MHz in the perfect film in r²SCAN, the same here in r²SCAN, LAK and HSE06, and η here in r²SCAN", "rows": ["O 123 (In3, was In4) 1.82 2.69 -2.73 -2.45 -2.98 0.74", "In 32 (5 O) 2.68 114 264 263 277 0.41", "In 7 (6 O) 2.70 159 139 136 147 0.30", "In 35 (5 O) 2.79 -246 -115 -114 -124 0.97", "O 78 (In3Zn) 2.91 1.69 3.49 3.28 3.67 0.43", "O 94 (In3) 2.92 5.15 4.66 4.24 5.00 0.24", "O 125 (InGa2) 2.93 5.08 5.04 4.73 5.26 0.69", "Ga 52 (3 O, was 4 O) 3.12 -14.4 21.0 21.9 21.6 0.87", "In 13 (6 O) 3.26 213 197 196 205 1.00", "O 164 (InGaZn) 3.27 4.98 5.24 4.95 5.38 0.74", "O 145 (In3Zn) 3.30 -1.44 -1.55 -1.49 -1.63 0.39", "O 128 (In4) 3.37 4.26 -3.12 -2.98 -3.22 0.30", "O 107 (InGaZn) 3.52 4.68 4.47 4.12 4.73 0.67", "Ga 46 (4 O) 3.55 13.8 11.2 11.4 11.7 0.92", "In 25 (5 O) 3.65 251 117 115 122 0.67", "Zn 63 (4 O) 3.67 13.2 12.3 12.6 12.5 0.15", "O 70 (In3) 3.79 6.24 5.91 5.52 6.17 0.34", "O 124 (In3Ga) 3.95 2.27 2.98 2.85 3.08 0.74", "O 122 (In2GaZn) 3.99 2.62 1.66 1.45 1.83 0.20"]}, "run_times": ["r²SCAN ground state, with core levels and field gradients, in VASP, 2 runs (168 to 169 atoms): 690 to 732 s each on 16 vCPUs (AMD EPYC).", "LAK ground state, with core levels and field gradients, in VASP (169 atoms): 659 s on 16 vCPUs (Intel Xeon).", "HSE06 ground state, with core levels and field gradients, in VASP (169 atoms): 3,278 s on 16 vCPUs (AMD EPYC)."]}